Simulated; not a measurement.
{"formula": "AlF3", "space_group": "Cmcm", "property": "point defect", "of": {"defect": "interstitial Al"}, "method": {"name": "r²SCAN supercell at one k-point, searched from several starting structures in PBEsol, relaxed in VASP, given its energies by single points in our DFT code, corrected for its size, and set against HSE06's band edges", "program": "VASP 6.6.1 for the supercells' structures, with our DFT code for their energies, our DFT code for the band edges and the permittivity, and pydefect 0.10.1 for the correction", "known_error": "This sort of defect wasn't checked systematically, but donors' levels deeper than 0.1 eV were 0.4 eV from measured ones on average, and anion vacancies' 0.6 eV; formation energies were 0.5 eV off for Schottky and Frenkel pairs, nearly all in halides, and a like calculation of neutral oxygen vacancies was 0.8 eV off. All those tests but the oxygen vacancies' had VASP's energies for the supercells, and not our DFT code's. The cells weren't relaxed again in our DFT code, which would usually change the energies only slightly. A capture's relaxation and emission peak are more sensitive to that."}, "notes": ["Charges from +3 to −1 were calculated, in a supercell of 72 atoms whose images lie 9.9 Å apart. There, at one mean-value k-point, away from Γ, VASP relaxed 15 defect structures with PBEsol, and then, with r²SCAN, the best at each charge that the defect held. A relaxation stops, often at its first step in the second functional, once it is predicted to gain under 4 meV more in the first or 8 meV in the second, and that gain is counted. One that runs out of steps may have up to 50 meV left. The size correction (after Kumagai and Oba) uses a static permittivity of 4.1 to 4.3 by axis.", "The remaining notes are on the crystal's structure and ground state.", "A real form can lie above another if it is made at high pressure or temperature. DFT can also misrank two forms, as r²SCAN puts rutile above anatase, and hcp Co above bcc.", "The gap of a halide in r²SCAN is typically 25 to 35% too narrow, by our tests."], "caution": "Some of these results are doubtful; see the notes after them.", "structure": {"cell": {"a": 6.927, "b": 11.936, "c": 7.083}, "sites": [["Al", "4a", 0, 0, 0], ["Al", "8d", 0.25, 0.25, 0], ["F", "4c", 0, 0.0274, 0.25], ["F", "8f", 0, 0.2861, 0.0355], ["F", "8g", 0.2223, 0.7269, 0.25], ["F", "16h", 0.1841, 0.1051, 0.5313]], "relaxed_in": "r²SCAN", "starting_structure": "a measured one from the Crystallography Open Database"}, "values": {"host_band_gap_eV": 10.26, "stable_charges": [3, 1, 0], "transition_levels": [{"charges": "+3/+1", "above_valence_band_eV": 4.55, "below_conduction_band_eV": 5.7}, {"charges": "+1/0", "above_valence_band_eV": 8.49, "below_conduction_band_eV": 1.77}], "formation_energy_with_fermi_level_at_valence_band_top_eV": {"+3": -13.26, "+2": -8.43, "+1": -4.15, "0": 4.34, "-1": 14.7}, "formation_energy_with_fermi_level_in_mid_gap_eV": 0.98, "growth_for_these_energies": {"favours_the_defect": "most", "chemical_potentials_from_elements_at_0_K_eV": {"Al": 0.0}, "in_equilibrium_with": ["elemental Al"]}, "opposite_growth": {"chemical_potentials_from_elements_at_0_K_eV": {"Al": -12.18}, "in_equilibrium_with": ["F₂ gas at 1000 K and 1 bar"], "adds_to_formation_energy_eV": 12.18}, "unpaired_electrons": {"+3": 0, "+1": 0, "0": 1}}, "ground_state": {"method": "r²SCAN", "program": "our DFT code", "energy_above_hull_meV_per_atom": 8, "magnetic_order": "none"}, "notes_on_the_results": {"notes": ["Aligned by the mean electrostatic potential, HSE06's valence-band top lies 1.17 eV below r²SCAN's, and its conduction-band bottom 0.16 eV above r²SCAN's, whose gap is 8.92 eV with the supercell's settings. Unless it is said below, a deep level stays put while those edges move, so its depth changes by that edge's shift.", "The formation energies and levels are from single points in our DFT code with r²SCAN, at the same k-point, on the structures that VASP relaxed: the perfect cell's and the defect's at charges of +3, +2, +1, 0 and −1. The elements' energies are our DFT code's too, as the chemical potentials are. The structures, the spins, the orbitals that decide which states count and the relaxation that follows a capture are VASP's. So are r²SCAN's own gap and band edges above.", "The level (+3/+1) takes more than one electron at once (negative U), and there the charge +2 lies 0.27 eV higher. No negative state was found to be stable in the gap (though the crossing (0/−1) lies only 0.10 eV inside the conduction band).", "At a charge of +3, it has 5 F at 1.62 to 1.97 Å, and one F atom has moved 2.7 Å towards it. At a charge of +1, it has 15 F at 2.85 to 3.44 Å. At a charge of 0, with one unpaired electron and 73% of the atoms' spin on one Al, it has 16 F at 2.97 to 3.48 Å.", "F₂ is taken as no richer than at 1000 K and 1 bar, and all else is at 0 K. With the Fermi level less than 4.42 eV above the valence-band top its energy is below zero, so it would form until it had pushed the Fermi level back.", "The size correction reaches 4.1 eV, so the energy at a charge of +3 and +2 is less sure. Each charge's spin was chosen in PBEsol, at a k-point that splits degenerate levels, so a higher one may be the true one. Only its likeliest places were calculated, so a lower one may have been missed. Only the nearest neighbours are listed, so longer bonds may be left out. HSE06 often makes so wide a gap too narrow, by a few tenths of an eV or, in the widest, by over 2 eV, so levels may lie further from one edge or both than is given, and one just inside the true gap may be missed. The edges' error also passes into the formation energies of charged states, and of those with a shallow or localised carrier.", "At one or more charges, the potentials at the distant atoms, on which the correction for the supercell's size is aligned, disagree among themselves. So that correction is unusually uncertain there, and the values that it's likeliest to spoil aren't given.", "The remaining notes are on the crystal's structure and ground state.", "The crystal lies 8 meV per atom above another structure of this formula, a measured one (COD 1000467) in space group R-3c."]}, "run_times": {"this_property": ["Our DFT code, r²SCAN single point, 7 runs: from 9 s (24 atoms, 36 k-points) to 78 s (73 atoms, 1 k-point, spin-polarised) on 4 vCPUs, summing to 4.4 min.", "Our DFT code, HSE06 single point with band energies (24 atoms, 3×3×3 k-mesh, bands at 1 k-point): 30 s on 16 vCPUs (AMD EPYC).", "Our DFT code, r²SCAN single point with band energies (24 atoms, 84 k-points, bands at 4 k-points): 16 s on 4 vCPUs (AMD EPYC).", "Our DFT code, r²SCAN DFPT Γ-point phonons, permittivity and Born charges with their ground state (24 atoms, 36 k-points, further k-points of its own for the field's response): 34 s on 16 vCPUs (AMD EPYC).", "pydefect, finite-size charge corrections, 20 runs: 2 to 5 s each on 4 vCPUs (AMD EPYC), summing to 71 s.", "Its runs, timed or not, include those on the perfect crystal, and any on an element, but not those behind its hull of competing phases."]}}